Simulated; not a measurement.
{"formula": "CeGd3N4", "space_group": "P2/c", "property": "band gap", "method": {"name": "HSE06, without phonons or spin–orbit coupling", "program": "dft", "known_error": "In our tests HSE06 left no gap in two magnets that are measured to have one of about 1 eV or more."}, "notes": ["The calculation keeps the crystal's symmetry, so it could miss a gap that needs orbitals or charges to order, or atoms to pair.", "The remaining notes are on the crystal's structure and ground state.", "r²SCAN leaves the 4f electron of trivalent Ce at the Fermi level, which can make an insulator a metal. A partly filled 4f shell has several states in r²SCAN, and a calculation can end in one that is up to 0.1 eV per atom above the lowest.", "r²SCAN can give a metal moments that are too large, or that the real one lacks, and can choose the wrong order."], "caution": "The crystal's structure or ground state is in some doubt; see the notes after the results.", "structure": {"cell": {"a": 6.121, "b": 7.068, "c": 6.118, "beta": 109.46}, "sites": [["Ce", "2e", 0, 0.1264, 0.25], ["Gd", "2e", 0, 0.6235, 0.25], ["Gd", "2f", 0.5, 0.3767, 0.25], ["Gd", "2f", 0.5, 0.8733, 0.25], ["N", "4g", 0.2481, 0.1243, 0.0011], ["N", "4g", 0.25, 0.3737, 0.4982]], "relaxed_in": "r²SCAN", "starting_structure": "a guess, made by putting other elements into another crystal's structure, and relaxing or resizing it with learned potentials"}, "values": {"band_gap_eV": 0.0}, "ground_state": {"method": "r²SCAN", "program": "dft", "energy_above_hull_meV_per_atom": 2, "band_gap_eV": 0.0, "magnetic_order": "antiferromagnetic", "kind_of_order_is_decided_in_this_method": false}, "notes_on_the_results": {"notes": ["The remaining notes are on the crystal's structure and ground state.", "The magnetic order is undecided, since the lowest states are too close to rank with confidence."]}, "run_times": {"this_property": ["HSE06 single point with band energies (32 atoms, 36 k-points, bands at 12 k-points, spin-polarised): 3.0 h on 32 vCPUs (Intel Xeon).", "PBEsol+U single point, 2 runs (32 atoms, 4 k-points, spin-polarised): 2.4 to 3.5 min each on 4 vCPUs (Intel Xeon).", "PBEsol+U single point (32 atoms, 4 k-points, spin-polarised): 3.6 min on 16 vCPUs (Intel Xeon).", "PBEsol+U search for the lowest filling of the orbitals (32 atoms, 4 k-points, spin-polarised, light settings): 8.2 min on 4 vCPUs (Intel Xeon).", "HSE06 single point with band energies, with its SCF unconverged, 2 runs (32 atoms, 36 k-points, bands at 12 k-points, spin-polarised): 12 to 22 min each on 32 vCPUs (Intel Xeon).", "Together these used 115 vCPU-hours."]}}